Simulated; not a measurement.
{"formula": "PdGeSb", "space_group": "P2_1/c", "property": "Bader charges", "method": {"name": "r²SCAN, with Bader's analysis of the density", "program": "our DFT code", "known_error": "In our tests on over 100 crystals, our DFT code's and VASP's mean charges of an element differed by 0.01 e in the median, and by about 0.3 e at most, in perchlorates, where our DFT code's match a calculation with all the electrons."}, "notes": ["A Bader charge is not an oxidation state: in a salt it's usually smaller, and in an alloy it also counts how the atoms share the space.", "Our own script averages the atoms' charges, and gives any maximum of the density on a bond between two like atoms of a non-metal or metalloid to those atoms.", "Electrons between the atoms, as in an electride, count as an atom's unless the density has a maximum there.", "The values leave out spin–orbit coupling."], "values": {"mean_charges_e": {"Pd": -0.5, "Ge": 0.27, "Sb": 0.24}, "mean_basin_volumes_Å3": {"Pd": 18.6, "Ge": 18.3, "Sb": 24.5}}, "structure": {"cell": {"a": 6.629, "b": 6.495, "c": 6.603, "beta": 120.17}, "sites": [["Pd", "4e", 0.2222, 0.0073, 0.0026], ["Ge", "4e", 0.155, 0.1402, 0.3234], ["Sb", "4e", 0.3376, 0.6257, 0.1862]], "relaxed_in": "r²SCAN", "starting_structure": "a calculated one from the Alexandria database"}, "ground_state": {"method": "r²SCAN", "program": "our DFT code", "energy_above_hull_meV_per_atom": 34, "magnetic_order": "none"}, "run_times": {"this_property": ["Our DFT code, r²SCAN single point with Bader charges (12 atoms, 420 k-points): 28 s on 16 vCPUs (Intel Xeon)."]}}